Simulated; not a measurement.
{"formula": "Ba4NiO6", "space_group": "R-3c", "property": "large polarons", "method": {"name": "r²SCAN+U (U = 2.4 eV on Ni), by Fröhlich's model and Feynman's solution of it, from the band masses, the Born charges and the vibrations at Γ", "program": "dft", "known_error": "In our tests on six simple semiconductors and halides, the electrons' coupling lay within 20% of the value that follows from measurements in five (listed by Devreese, arXiv:cond-mat/0004497) and was half of it in CuCl (whose measured phonon we took from memory), and holes, edges of d or f bands and compounds of Pb, Bi or Po weren't tested."}, "notes": ["Masses are in electron masses, at the polar phonons' energy from each band edge, and α is the Fröhlich coupling. The model leaves out short-range forces, which can trap a carrier whatever its α.", "Here k is in the reciprocal vectors of the cell that is given.", "The remaining notes are on the crystal's structure and ground state.", "In a compound of low-spin Fe, Co or Ni without moments, the gap in r²SCAN+U can be too wide as well as too narrow."], "caution": "Some of these results are doubtful; see the notes after them.", "structure": {"cell": {"a": 10.082, "c": 12.657}, "sites": [["Ba", "6a", 0, 0, 0.25], ["Ba", "18e", 0.3706, 0, 0.25], ["Ni", "6b", 0, 0, 0], ["O", "36f", 0.0187, 0.1688, 0.4105]], "relaxed_in": "r²SCAN+U (U = 2.4 eV on Ni)", "starting_structure": "a guess, made by putting other elements into another crystal's structure, and relaxing or resizing it with learned potentials"}, "values": {"electron_frohlich_coupling": null, "electron_polaron_binding_meV": null, "electron_polaron_mass_m_e": null, "hole_frohlich_coupling": 3.13, "hole_polaron_binding_meV": 145, "hole_polaron_mass_m_e": 3.2, "mean_longitudinal_polar_phonon_meV": 45}, "ground_state": {"method": "r²SCAN+U", "program": "dft", "energy_above_hull_meV_per_atom": 57, "magnetic_order": "none"}, "notes_on_the_results": {"notes": ["ε∞ is 5.10 and ε₀ is 19.7, and 1/ε∞ − 1/ε₀, as a mean over directions, is 0.145. The longitudinal polar modes that screen most lie between 30 and 62 meV.", "Electrons, at Γ: the conductivity mass is 5.7, and α uses ⟨√m⟩² = 4.7, over 2 bands. Summed over the polar modes, α is 5.54, and with a mean phonon of 45 meV the length √(ħ/2mω) is 4.3 Å. The polaron is bound by 275 meV, and its mass is 52. With the band's anisotropy, the coupling adds to the polaron's mass, to first order, as α = 7.13 would in a round band. The bands' mixing, which is left out, would make the polaron heavier. By direction and band, the masses run from about 2.1 to 22 or more, so one mass stands for them only roughly. The polaron's binding and mass are unsure, since so strongly coupled a carrier may well trap itself and hop, which a large polaron's model doesn't describe. Many carriers would lie further from the edge than the band was followed, so the conductivity mass and the polaron's mass are rough. None of these numbers for the electrons counts as a value, since in r²SCAN+U another valley at the zone-boundary point k = (0, 0.5, 1), or a flat stretch of the band, lies within 0.05 eV of their edge, and the model leaves that out.", "Holes, at Γ: the conductivity mass is 1.5, and α uses ⟨√m⟩² = 1.5, over 2 bands. Summed over the polar modes, α is 3.13, and with a mean phonon of 44 meV the length √(ħ/2mω) is 7.7 Å. The polaron is bound by 145 meV, and its mass is 3.2. With the band's anisotropy, the coupling adds to the polaron's mass, to first order, as α = 3.61 would in a round band. The bands' mixing, which is left out, would make the polaron heavier. By direction and band, the masses run from about 0.61 to 2.6 or more, so one mass stands for them only roughly.", "Each band within 0.12 eV of an edge is calculated out to 0.4 Å⁻¹ from it, and interpolated smoothly between the calculated directions. The conductivity mass is from the carriers' mean squared speed in those bands, by Boltzmann's weights. Their kT is set to two fifths of the phonons' energy, so that a parabolic band's current would be carried at that energy.", "For the coupling and the range of masses, a band is taken as a parabola in each direction, which understates α and the polaron's mass where it flattens further out. Where it doesn't reach the phonons' energy, the parabola is fitted where it comes nearest to that, and is rough. In the coupling, a split-off band counts by its Boltzmann factor at 300 K, or is left out if it's over 0.04 eV away and flat in some direction. A polaron's mass is the conductivity mass times the factor that Feynman's whole solution gives for the ellipsoid that best fits its band.", "With so narrow a calculated gap, ε∞ and a light band's mass can be far off, and the polarons' values with them."]}, "run_times": {"this_property": ["r²SCAN+U DFPT Γ-point phonons, permittivity and Born charges with their ground state (22 atoms, 54 k-points, further k-points of its own for the field's response): 1.7 min on 16 vCPUs (AMD EPYC).", "r²SCAN+U single point with band energies (22 atoms, 108 k-points, bands at 56 k-points): 16 s on 16 vCPUs (AMD EPYC).", "r²SCAN+U single point with band energies, 2 runs (22 atoms, 108 k-points, bands at 5 k-points): 21 to 25 s each on 4 vCPUs (AMD EPYC).", "Together these used 34 vCPU-minutes."]}}